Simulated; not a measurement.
{"formula": "MnO(OH)", "space_group": "Pnma", "property": "lattice thermal conductivity", "of": {"temperature_K": 600}, "method": {"name": "the phonons' Boltzmann equation with three-phonon, four-phonon and isotope scattering but none by spins, and wave-like tunnelling between branches, on forces from r²SCAN+U", "program": "The DFT code, phono3py 4.13 and FourPhonon 1.3, with our own scripts for the force constants", "known_error": "In our test of r²SCAN near 300 K on 7 crystals with such strongly damped phonons, it was typically a factor of 1.4 from the measured value, and mostly too low. None of those was a metal or a magnet, or held hydrogen."}, "notes": ["The conductivity is a mean over directions, for the perfect lattice as it is at 0 K, whether or not that survives to this temperature.", "The force constants were fitted to the forces in 46 randomly displaced supercells, with Born charges found by perturbation theory with PBEsol+U, on the crystal as relaxed in that, with a U of 3.9 eV on Mn.", "The strongest bonds set the cubic forces' share, which says little of a loosely held atom.", "The carriers' medians are weighted by the heat that each mode carries, and that of the free path needn't be the product of the other two. These medians follow whichever modes still carry the heat, so more scattering can raise them.", "The carriers' speed along a direction is only its part that way, and the figures that name no direction are of the mean.", "Branches are counted from the lowest at each wavevector.", "The phonons' mesh has 405 wavevectors, and a listed mode's share of the heat is that of all its equivalent wavevectors together. The modes nearest Γ also stand for the longer waves that the mesh misses, so their shares, and those of the lowest frequencies, depend on the mesh. The four-phonon rates are sampled at random, so the lifetime and share of a mode that is scattered mostly that way can be far off.", "Tunnelling between branches is in the conductivity, and is left out of the shares of the heat and of the medians.", "Hydrogen's zero-point motion is large, and its effect on the force constants is left out. In our test, r²SCAN gave LiH 1.5 times its measured conductivity, and NaH 3 times a pressed pellet's.", "An element's sites are numbered in the order in which the structure lists them.", "The heat capacity and the diffusivity too are the vibrations' alone.", "Wavevectors q are in the reciprocal axes of the conventional cell.", "The remaining notes are on the crystal's structure and ground state.", "In our tests on oxides, the gap in r²SCAN with a U missed measured ones by 0.5 eV on average, and was about as often too wide as too narrow.", "r²SCAN+U can choose the wrong magnetic order, or give one to a crystal that really has none."], "caution": "Some of these results are doubtful; see the notes after them.", "structure": {"cell": {"a": 10.763, "b": 2.882, "c": 4.565}, "sites": [["Mn", "4c", 0.1408, 0.25, 0.0531], ["O", "4c", 0.3132, 0.25, 0.8022], ["O", "4c", 0.4284, 0.25, 0.3075], ["H", "4c", 0.3934, 0.25, 0.1034]], "relaxed_in": "r²SCAN+U (U = 1.7 eV on Mn)", "starting_structure": "a measured one from the Crystallography Open Database"}, "values": {"conductivity_W_per_m_K": 9.9, "conductivity_by_axis_W_per_m_K": {"a": 3.6, "b": 21, "c": 5.5}, "isotopically_pure_conductivity_W_per_m_K": 9.9, "conductivity_in_100_nm_grains_W_per_m_K": 7.5, "conductivity_by_axis_within_one_100_nm_grain_W_per_m_K": {"a": 2.5, "b": 16, "c": 3.8}, "frequency_below_which_heat_is_carried_in_100_nm_grains_cm-1": {"50%": 139, "90%": 316}, "percent_of_heat_by_the_lowest_three_branches_in_100_nm_grains": 38, "lattice_thermal_diffusivity_mm2_per_s": 2.7, "isochoric_heat_capacity_MJ_per_m3_K": 3.74, "heat_carriers": {"median_free_path_nm": 17, "median_speed_km_per_s": 3.8, "median_lifetime_ps": 4.0, "percent_of_heat_capacity_that_carries_half_the_heat": 1.5}, "heat_carriers_along_the_best_direction": {"median_speed_km_per_s": 3.9, "median_lifetime_ps": 3.2, "percent_of_heat_capacity_that_carries_half_the_heat": 1.6}, "heat_carriers_along_the_worst_direction": {"median_speed_km_per_s": 2.6, "median_lifetime_ps": 9.7, "percent_of_heat_capacity_that_carries_half_the_heat": 0.21}, "frequency_below_which_heat_is_carried_cm-1": {"50%": 107, "90%": 263}, "percent_of_heat_by_frequency_cm-1": {"0 to 50": 16, "50 to 100": 32, "100 to 150": 20, "150 to 200": 9, "200 to 250": 13, "250 to 300": 3, "300 to 350": 2, "350 to 400": 1, "400 to 450": 1, "over 450": 4}, "percent_of_heat_by_branch": {"1": 18, "2": 14, "3": 16, "4": 6, "5": 12, "6": 4, "7 to 48": 29}, "modes_that_carry_the_most_heat": [{"branch": 3, "at": "q = (0, 1/15, 0)", "equivalent_wavevectors": 2, "frequency_cm-1": 69, "speed_km_per_s": 8.8, "lifetime_ps": 28, "percent_of_heat": 5.3}, {"branch": 3, "at": "q = (0, 1/15, 1/9)", "equivalent_wavevectors": 4, "frequency_cm-1": 77, "speed_km_per_s": 7.9, "lifetime_ps": 16, "percent_of_heat": 4.4}, {"branch": 1, "at": "q = (0, 0, 1/9)", "equivalent_wavevectors": 2, "frequency_cm-1": 26, "speed_km_per_s": 3.1, "lifetime_ps": 91, "percent_of_heat": 2.3}, {"branch": 4, "at": "q = (1/3, 1/15, 0)", "equivalent_wavevectors": 4, "frequency_cm-1": 83, "speed_km_per_s": 7.3, "lifetime_ps": 7.6, "percent_of_heat": 2.2}, {"branch": 1, "at": "q = (0, 1/15, 0)", "equivalent_wavevectors": 2, "frequency_cm-1": 22, "speed_km_per_s": 3.2, "lifetime_ps": 78, "percent_of_heat": 2.0}, {"branch": 1, "at": "q = (1/3, 0, 0)", "equivalent_wavevectors": 2, "frequency_cm-1": 34, "speed_km_per_s": 3.3, "lifetime_ps": 48, "percent_of_heat": 1.9}, {"branch": 5, "at": "q = (1/3, 1/15, 1/9)", "equivalent_wavevectors": 8, "frequency_cm-1": 92, "speed_km_per_s": 6.3, "lifetime_ps": 4.9, "percent_of_heat": 1.8}, {"branch": 2, "at": "q = (0, 1/15, 0)", "equivalent_wavevectors": 2, "frequency_cm-1": 27, "speed_km_per_s": 3.6, "lifetime_ps": 56, "percent_of_heat": 1.7}], "heat_capacity_weighted_anharmonic_linewidth_percent_of_frequency": 4.4, "that_linewidth_without_four_phonon_scattering_percent": 2.4, "cubic_forces_at_classical_thermal_displacements_percent_of_harmonic": 24, "four_phonon_percent_of_heat_carrying_phonons_scattering": 17, "tunnelling_percent_of_conductivity": 5}, "ground_state": {"method": "r²SCAN+U", "program": "dft", "energy_above_hull_meV_per_atom": 0, "magnetic_order": "antiferromagnetic"}, "notes_on_the_results": {"notes": ["The forces are those of the antiferromagnetic state that was calculated, at 0 K. Its spins or orbitals then have less symmetry than the crystal, so the fit averages the force constants over their domains, and misses the harmonic forces by 0.9%. Heat that the spins carry is left out, and so is their scattering of phonons. That scattering would lower the lattice's part, above all where the spins are disordered. In our test at 300 K, MnF₂, MnO and MnTe, and NiO and Fe₂O₃ with a U, came out at 0.7 to 1.4 times their measured conductivities, but Cr₂O₃ at 3.4 times.", "The conductivity would be 24% higher without four-phonon scattering, and 2% lower in the relaxation-time approximation.", "Our own correction for the longest sound waves, which phono3py's mesh samples poorly, gives 11% of the conductivity.", "The grains' walls are taken to scatter every phonon. The conductivity in grains includes 0.53 W/(m K) of tunnelling, which was calculated again with the walls' scattering added to the modes' widths. The values by axis within one grain include tunnelling.", "Tunnelling isn't calculated again for the mean values without four-phonon scattering and with one isotope of each element, but is held at 0.53 W/(m K).", "By the fitted force constants, the lowest optical mode at Γ is 78 cm⁻¹, moving the atoms mostly along c, with 68% of its kinetic energy on Mn and 31% on O (20% on O1 and 11% on O2); and the lowest mode of the waves that double the cell, at q = (1/2, 0, 0), is 51 cm⁻¹, moving the atoms mostly along b, with 63% of its kinetic energy on Mn and 35% on O (18% on O1 and 17% on O2). A mode can be low because its atoms are heavy, so these shares needn't show which atom is held most loosely.", "At 600 K its phonons are strongly damped. Heat then also shifts their frequencies, which is left out, and can change the value by a third or more.", "A separate calculation of its harmonic spectrum, by frozen waves, found no imaginary mode at its own wavevectors.", "The remaining notes are on the crystal's structure and ground state.", "In its magnetic order, a distortion strains the crystal by up to 0.4%, which is averaged out in the structure that is given."]}, "run_times": {"this_property": ["Drawing of randomly displaced supercells: 2 s on 4 vCPUs (AMD EPYC).", "r²SCAN+U single point, 50 runs (spin-polarised): from 30 s (96 atoms, 2×2×2 k-mesh) to 2.5 min (160 atoms, 12 k-points) on 16 vCPUs, summing to 55 min.", "PBEsol+U single point, 2 runs (32 atoms, 40 k-points, spin-polarised): 18 to 20 s each on 4 vCPUs (AMD EPYC).", "PBEsol+U single point (32 atoms, 144 k-points, spin-polarised): 19 s on 16 vCPUs (AMD EPYC).", "PBEsol+U search for the lowest filling of the orbitals (32 atoms, 10 k-points, spin-polarised, light settings): 9 s on 4 vCPUs (AMD EPYC).", "PBEsol+U relaxation (32 atoms, 40 k-points, spin-polarised, 8 steps): 17 s on 16 vCPUs (AMD EPYC).", "PBEsol+U single point with band energies, 3 runs (32 atoms, 144 k-points, spin-polarised): from 19 s (bands at 15 k-points) to 33 s (bands at 109 k-points) on 16 vCPUs (AMD EPYC), summing to 72 s.", "PBEsol+U DFPT permittivity and Born charges with their ground state (32 atoms, 60 k-points, further k-points of its own for the field's response, spin-polarised): 49 s on 16 vCPUs (AMD EPYC).", "phono3py and FourPhonon, phonon Boltzmann transport with three-phonon scattering and randomly sampled four-phonon processes, after a fit of force constants to given forces (16 atoms, 405 three-phonon q-points): 3.1 min on 16 vCPUs (AMD EPYC).", "Together these used 16 vCPU-hours."]}}